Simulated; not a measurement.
{"subject": "a clean grain boundary", "material": "W (bcc)", "boundary": "Σ3 (55-1)/(117)[1-10] asymmetric tilt boundary", "method": "Plane-wave PAW DFT in our DFT code, at 0 K, without vibrations or spin–orbit coupling. The cell is a periodic bicrystal of 116 atoms, with two equivalent boundaries about 13 Å apart. r²SCAN relaxed its atoms (to 0.01 eV/Å, from a shaken start in place of the program's test for saddles) and its third vector, with the other two held at r²SCAN's bulk lattice. The boundary's energy is the bicrystal's excess over the perfect crystal, on the same k-points in the plane. The work of separation is the energy to part one boundary into two faces in the same repeat, so it has no plastic work and no larger reconstruction. The faces are as the cut leaves them, and may keep part of the boundary. r²SCAN relaxed the faces on a coarser mesh, and their energy is on the bicrystal's. The values in PBEsol and RPBE are single points on r²SCAN's structures, scaled evenly to each method's own bulk volume. The bicrystal's mesh has 56 k-points, a Gaussian smearing of 0.15 eV is extrapolated to none, and the smooth cutoff's middle is 450 eV in r²SCAN, 450 eV in PBEsol and 450 eV in RPBE. The search for lower electronic states was on for these energies.", "search": "Potentials only proposed the structures. 3,632 trials, many with annealing, varied the grains' slide and the boundary's number of atoms, in repeats of up to 2 coincidence cells. Most ran on the learned potential NEP89, and the learned potential PET-MAD ranked the best. The first two searches, which were independent, ended on the same energy. r²SCAN relaxed 4 candidates, and this is the lowest that ended soundly, or the simplest within 0.003 J/m² plus 0.7% of it. The cut is the weakest that the potential found among 105 flat and wavy ones, with the two weakest compared in r²SCAN.", "lab_check": "This sort missed its lab check, of clean boundaries in metals. The median of three of our higher-energy boundaries stood for a polycrystal. The energies were measured hot, and ours are at 0 K. Works of separation are unchecked.", "our_tests": "These are of samples from all our crystals. Of 62 boundaries searched again, about three times as long and from other seeds, 4 fell by 3 to 5% in energy and no other by over 1%. In 30, grains 1.7 times as thick changed the energy by 1.3% on average (at most 6.5%), and the excess volume by 0.03 Å (10% of its mean). Relaxing 13 again, with no symmetry and the program's own tolerances and test for saddles, left 12 within 0.5%, while one grain of the other transformed. On six, VASP's r²SCAN was within 3% of our DFT code's in the work of separation, and in the energy within 4%, or 0.003 J/m² for a twin of 0.02.", "geometry": {"disorientation_deg": 60.0, "lower_grain's_directions": {"x": "[1-10]", "y": "[-1 -1 -10]"}, "r²SCAN_lattice_constants_A": [3.169, 3.169, 3.169], "in_series": ["the misorientation of the (111) twin, on other planes through [1-10], at 43.3° (the plane's inclination to (111))"]}, "boundary_energy_J_m2": {"r²SCAN": 2.033, "PBEsol": 1.922, "RPBE": 1.786}, "work_of_separation_J_m2": {"r²SCAN": 5.88, "PBEsol": 6.08, "RPBE": 5.14}, "agreement": "The methods agree on the sign of the boundary's energy, and span 12% of r²SCAN's value. The methods agree on the sign of the work of separation, and span 16% of r²SCAN's value.", "r²SCAN_plain_faces": {"about": "r²SCAN relaxed the perfect crystal's slab, 14 Å thick or more and in its smallest repeat, at the flat cut on this plane that the potential found weakest. Where the grains' planes differ, it's the mean of their two slabs. The work to those faces is the work of that cleaving less the boundary's energy.", "work_of_cleaving_the_perfect_crystal_J_m2": 7.91, "work_of_separation_to_those_faces_J_m2": 5.87}, "r²SCAN_form": {"about": "A bond joins atoms within 3.83 Å. An atom is disturbed if its nearest shells, of twelve or more atoms, lie, as a root mean square, over a tenth of the shortest bond from their places in either grain. A hole's radius is the distance from its middle to the nearest nucleus. Counts are for one boundary.", "excess_volume_A3_per_A2": 0.23, "repeat_in_coincidence_cells": 1, "repeat's_area_A2": 71.7, "the_boundary's_plane_is": "no mirror or glide plane", "disturbed_atoms_per_nm2": 32.1, "net_bonds_missing_per_nm2": 16.7, "bonds_cut_in_separation_per_nm2": 48.8, "shortest_distances_A": {"bicrystal": {"W–W": 2.51}, "bulk": {"W–W": 2.74}}, "roomiest_hole's_radius_A": {"bicrystal": 2.17, "bulk": 1.77}}, "r²SCAN_sites": {"about": "The 12 most disturbed of the boundary's unlike sites, and then the bulk's.", "columns": ["element", "height_over_the_boundary_A", "in_each_repeat", "bonds", "shortest_bond_A", "mean_bond_A", "voronoi_volume_A3", "bader_charge_e"], "rows": [["W", 0.15, 1, 11, 2.51, 2.8, 15.7, -0.21], ["W", 0.79, 1, 11, 2.51, 2.8, 15.7, -0.22], ["W", -0.49, 1, 12, 2.54, 2.85, 15.7, -0.13], ["W", -1.08, 1, 12, 2.51, 2.85, 15.7, -0.14], ["W", -1.72, 1, 12, 2.51, 2.85, 15.8, -0.15], ["W", 1.39, 1, 13, 2.54, 2.89, 15.7, -0.06], ["W", -2.35, 1, 12, 2.55, 2.86, 16.0, -0.16], ["W", -0.45, 1, 14, 2.72, 2.94, 16.3, 0.06], ["W", 0.3, 1, 14, 2.74, 3.01, 18.1, 0.13], ["W", 0.97, 1, 14, 2.74, 3.0, 18.0, 0.13], ["W", 1.63, 1, 14, 2.75, 3.01, 18.0, 0.12], ["W", -0.75, 1, 13, 2.7, 2.96, 17.4, 0.01], ["W", "bulk", null, 14, 2.74, 2.93, 15.9, 0.0]]}, "r²SCAN_other_forms": [{"repeat_in_coincidence_cells": 1, "boundary_energy_J_m2": 2.137, "excess_volume_A3_per_A2": 0.24}, {"repeat_in_coincidence_cells": 2, "boundary_energy_J_m2": 2.202, "excess_volume_A3_per_A2": 0.24}], "r²SCAN_structure": {"about": "The relaxed bicrystal, in Cartesian Å. One boundary lies at z = 13.10, and the other at about -1.", "cell": [[4.482, 0.0, 0.0], [2.241, 16.003, 0.0], [0.0, 0.104, 26.199]], "atoms": ["W 4.48 7.23 0.16", "W 2.24 8.72 0.47", "W 4.48 10.39 0.51", "W 2.24 11.94 0.81", "W 4.48 13.45 1.10", "W 2.24 15.07 1.23", "W 2.24 0.66 1.50", "W 4.48 2.20 1.74", "W 2.24 3.78 1.94", "W 4.48 5.35 2.16", "W 2.24 6.90 2.40", "W 4.48 8.48 2.59", "W 2.24 10.06 2.81", "W 4.48 11.60 3.04", "W 2.24 13.18 3.25", "W 4.48 14.75 3.50", "W 4.48 0.31 3.71", "W 2.24 1.89 3.93", "W 4.48 3.45 4.16", "W 2.24 5.02 4.37", "W 4.48 6.59 4.60", "W 2.24 8.16 4.82", "W 4.48 9.72 5.03", "W 2.24 11.30 5.25", "W 4.48 12.86 5.47", "W 2.24 14.43 5.70", "W 4.48 16.00 5.93", "W 4.48 1.57 6.15", "W 2.24 3.14 6.38", "W 4.48 4.71 6.60", "W 2.24 6.28 6.83", "W 4.48 7.85 7.03", "W 2.24 9.41 7.26", "W 4.48 10.99 7.48", "W 2.24 12.55 7.69", "W 4.48 14.12 7.92", "W 2.24 15.69 8.14", "W 2.24 1.26 8.36", "W 4.48 2.82 8.61", "W 2.24 4.40 8.81", "W 4.48 5.95 9.04", "W 2.24 7.52 9.26", "W 4.48 9.10 9.46", "W 2.24 10.65 9.69", "W 4.48 12.22 9.91", "W 2.24 13.81 10.11", "W 4.48 15.35 10.35", "W 4.48 0.93 10.62", "W 2.24 2.55 10.75", "W 4.48 4.06 11.04", "W 2.24 5.61 11.35", "W 4.48 7.28 11.38", "W 2.24 8.77 11.69", "W 4.48 10.32 12.00", "W 2.24 11.99 12.02", "W 4.48 13.47 12.35", "W 2.24 0.81 12.61", "W 2.24 14.97 12.65", "W 4.48 5.60 13.25", "W 2.24 3.57 13.40", "W 2.24 10.32 13.89", "W 4.48 1.36 13.98", "W 4.48 8.25 14.07", "W 4.48 15.11 14.49", "W 2.24 6.02 14.62", "W 2.24 12.96 14.73", "W 4.48 3.79 15.06", "W 4.48 10.72 15.27", "W 2.24 1.65 15.49", "W 2.24 8.48 15.70", "W 2.24 15.44 15.93", "W 4.48 6.34 16.15", "W 4.48 13.21 16.33", "W 2.24 4.15 16.61", "W 2.24 11.04 16.80", "W 4.48 1.94 17.06", "W 4.48 8.84 17.25", "W 4.48 15.75 17.49", "W 2.24 6.65 17.71", "W 2.24 13.54 17.91", "W 4.48 4.45 18.14", "W 4.48 11.35 18.35", "W 2.24 2.26 18.61", "W 2.24 9.15 18.78", "W 2.24 16.05 19.03", "W 4.48 6.96 19.27", "W 4.48 13.85 19.44", "W 2.24 4.76 19.70", "W 2.24 11.66 19.91", "W 4.48 2.56 20.14", "W 4.48 9.46 20.34", "W 2.24 0.36 20.56", "W 2.24 7.26 20.80", "W 2.24 14.17 20.99", "W 4.48 5.06 21.25", "W 4.48 11.96 21.45", "W 2.24 2.90 21.72", "W 2.24 9.77 21.90", "W 4.48 0.67 22.13", "W 4.48 7.63 22.35", "W 4.48 14.46 22.56", "W 2.24 5.38 22.78", "W 2.24 12.32 22.99", "W 4.48 3.15 23.32", "W 4.48 10.09 23.43", "W 2.24 1.00 23.56", "W 2.24 7.85 23.98", "W 2.24 14.74 24.08", "W 4.48 5.79 24.16", "W 4.48 12.54 24.65", "W 2.24 10.50 24.80", "W 4.48 1.13 25.40", "W 4.48 15.30 25.44", "W 2.24 2.64 25.70", "W 4.48 4.12 26.03", "W 2.24 5.79 26.05"]}, "run_times": ["search for the boundary's low forms, on the learned potential NEP89 (in LAMMPS) and the learned potential PET-MAD, 2 runs: 1,278 to 1,321 s each on 16 vCPUs (AMD EPYC, Intel Xeon).", "r²SCAN relaxation of the bulk, in our DFT code (1 atoms): 18 s on 16 vCPUs (AMD EPYC).", "r²SCAN relaxation of one form of the boundary, with single points of it and of the perfect crystal, in our DFT code, 3 runs (116 to 119 atoms): 547 to 1,652 s each on 16 vCPUs (AMD EPYC, Intel Xeon).", "r²SCAN relaxation of one form of the boundary, with single points of it and of the perfect crystal, in our DFT code (238 atoms): 1,816 s on 32 vCPUs (AMD EPYC 9755).", "r²SCAN single points of the bicrystal and the perfect crystal, in our DFT code, 2 runs (116 to 118 atoms): 1,540 to 4,380 s each on 32 vCPUs (AMD EPYC, Intel Xeon).", "search for the weakest cut, on the learned potential PET-MAD (116 atoms): 88 s on 16 vCPUs (AMD EPYC).", "r²SCAN relaxation and single point of the cleaved cell, in our DFT code, 2 runs (116 atoms): 1,381 to 3,278 s each on 32 vCPUs (AMD EPYC, AMD EPYC 9755).", "PBEsol relaxation of the bulk, in our DFT code (1 atoms): 13 s on 16 vCPUs (AMD EPYC).", "PBEsol single points of the bicrystal and the perfect crystal, in our DFT code (116 atoms): 1,465 s on 16 vCPUs (AMD EPYC).", "PBEsol single point of the cleaved cell, in our DFT code (116 atoms): 739 s on 32 vCPUs (Intel Xeon).", "RPBE relaxation of the bulk, in our DFT code (1 atoms): 14 s on 16 vCPUs (AMD EPYC).", "RPBE single points of the bicrystal and the perfect crystal, in our DFT code (116 atoms): 1,624 s on 16 vCPUs (Intel Xeon).", "RPBE single point of the cleaved cell, in our DFT code (116 atoms): 720 s on 32 vCPUs (AMD EPYC).", "r²SCAN single points of the bicrystal and the perfect crystal, in our DFT code, in which at least one calculation stopped for want of memory: 2,153 s on 32 vCPUs (AMD EPYC).", "r²SCAN single points of the bicrystal and the perfect crystal, in our DFT code (238 atoms): 179 s on one H100.", "search for the perfect crystal's weakest flat cut, on the learned potential PET-MAD (64 atoms): 32 s on 8 vCPUs (AMD EPYC).", "r²SCAN relaxation and single point of the cleaved cell, in our DFT code, 2 runs (64 atoms): 1,479 to 6,628 s each on 16 vCPUs (Intel Xeon)."]}